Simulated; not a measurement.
{"formula": "LaCuOSe", "space_group": "P4/nmm", "property": "relaxed structure and ground state", "method": {"name": "revPBE+D3", "program": "dft", "in_general": "The crystal is relaxed with density functional theory in a plane-wave PAW code, using revPBE+D3, with spin. That is revPBE, a GGA functional, with the D3(BJ) correction for dispersion forces. DFT starts from a learned potential's guess (PET-MAD or PET-OMat) where that lies near the starting structure, and from the starting structure too where the guess goes far. A few collinear magnetic orders are tried wherever a moment survives, and the relaxation keeps the starting symmetry unless such an order lowers it. All this is at 0 K, for perfectly ordered crystals, without zero-point energy, spin–orbit coupling or a Hubbard U."}, "structure": {"origin_choice": 2, "cell": {"a": 4.021, "c": 8.575}, "sites": [["La", "2c", 0.25, 0.25, 0.3551], ["Cu", "2a", 0.75, 0.25, 0], ["O", "2b", 0.75, 0.25, 0.5], ["Se", "2c", 0.25, 0.25, 0.8292]], "relaxed_in": "revPBE+D3", "starting_structure": "a measured one from the Crystallography Open Database", "before_relaxation": {"space_group": "P4/nmm", "origin_choice": 2, "cell": {"a": 4.067, "c": 8.798}, "sites": [["La", "2c", 0.25, 0.25, 0.3602], ["Cu", "2a", 0.75, 0.25, 0], ["O", "2b", 0.75, 0.25, 0.5], ["Se", "2c", 0.25, 0.25, 0.8302]]}}, "values": {"volume_Å3_per_atom": 17.33, "density_g_per_cm3": 7.13, "formation_energy_eV_per_atom": -1.997, "band_gap_eV": 1.49, "least_direct_gap_eV": 1.49, "magnetic_order": "none"}, "measured": ["Measured at an unlisted temperature: a = 4.067 Å and c = 8.798 Å (Ueda and Hosono, Thin Solid Films 411, 115, 2002; COD 1532344). The relaxed volume is 4.7% smaller. In the measured cell, the relaxed fractional coordinates put every atom within 0.05 Å of its measured place."], "notes_on_the_results": {"notes": ["Relaxed LaCuOSe: space group P4/nmm, 8 atoms in the primitive cell, 17.33 Å³ per atom, 7.13 g/cm³", "Neighbours: La has 4 O at 2.36 Å and 4 Se at 3.25 Å [1 more Se at 4.06 Å]. Cu has 4 Se at 2.49 Å and 4 Cu at 2.84 Å [CuSe₄ tetrahedron]. O has 4 La at 2.36 Å. Se has 4 Cu at 2.49 Å and 4 La at 3.25 Å. The shortest La–Cu distance is 3.65 Å and La–La 3.78 Å.", "Formation energy: −1.997 eV per atom, from double hcp La (space group P6_3/mmc), fcc Cu (space group Fm-3m), O₂ molecules and trigonal Se (space group P3_121).", "Magnetism: no moments survive from a start with parallel spins.", "Band gap (revPBE+D3): 1.49 eV, direct, at Γ."]}, "run_times": {"this_calculation": ["revPBE+D3 single point, 2 runs (8 atoms): 7 s (64 k-points, spin-polarised) and 8 s (294 k-points) on 4 vCPUs (AMD EPYC).", "revPBE+D3 relaxation (8 atoms, 64 k-points, 6 steps): 9 s on 4 vCPUs (AMD EPYC).", "revPBE+D3 single point with band energies, 2 runs (8 atoms, 64 k-points): 5 s (bands at 3 k-points) and 11 s (bands at 63 k-points) on 4 vCPUs (AMD EPYC).", "s-dftd3, D3 dispersion energies at several volumes (8 atoms): 1 s on 4 vCPUs (AMD EPYC).", "Together these used 2.7 vCPU-minutes."]}}